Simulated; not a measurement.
{"formula": "Ag4TiS5", "space_group": "I4", "property": "refractive index and optical absorption", "method": {"name": "r²SCAN by independent particles, moved to HSE06's gap, without excitons, local fields, phonons or spin–orbit coupling", "program": "dft", "known_error": "In our tests on 54 crystals with direct gaps over 1.2 eV, it missed the refractive index measured below the gap by 3% on average, while Abbe numbers were about a quarter too high, and absorption near the edge was often only half the measured."}, "notes": ["The onsets share the error of HSE06's gap. In our tests on nine compounds of Cu with an early transition metal, HSE06 was usually too wide, by 0.3 eV on average, and in two such oxides of Ag it was within 0.25.", "Coordinates of k are in the reciprocal axes of the conventional cell.", "The remaining notes are on the crystal's structure and ground state.", "r²SCAN puts Cu's and Ag's filled d levels too high, so such a compound's gap is typically 0.6 to 1.1 eV too narrow, and can close."], "values": {"refractive_index_at_long_wavelengths": 4.99, "electronic_permittivity": 24.9, "refractive_index_at_589_nm": 3.19, "refractive_index_at_589_nm_by_polarisation": {"across c": 2.99, "along c": 3.74}, "birefringence_at_long_wavelengths": 2.677, "birefringence_at_589_nm": 0.75, "abbe_number": null, "onset_of_direct_absorption_at_1_per_μm_eV": 0.58, "onset_above_band_gap_eV": 0.17, "onset_of_direct_absorption_at_10_per_μm_eV": 0.77, "direct_absorption_at_589_nm_per_μm": 29, "efficiency_of_an_ideal_solar_cell_0.5_μm_thick_by_direct_absorption_percent": 9.6}, "structure": {"cell": {"a": 7.842, "c": 6.465}, "sites": [["Ag", "8c", 0.0965, 0.3039, 0], ["Ti", "2a", 0, 0, 0.4742], ["S", "2a", 0, 0, 0.1222], ["S", "8c", 0.0916, 0.2743, 0.5913]], "relaxed_in": "r²SCAN", "starting_structure": "a calculated one from the Alexandria database"}, "ground_state": {"method": "r²SCAN", "program": "dft", "energy_above_hull_meV_per_atom": 75, "magnetic_order": "none"}, "notes_on_the_results": {"notes": ["Every transition is moved up by 0.25 eV, which makes the least direct gap 0.56 eV, as in HSE06. The band gap in HSE06 is 0.41 eV, and without phonons nothing is absorbed between the two.", "The transition across r²SCAN's least direct gap, at a point near k = (0, 0, 0.51), is weak: its Kane energy 2|p|²/m is 0.50 eV, as a mean over polarisations (0.74 across c and 0.00 along c). The first transition at that point whose mean Kane energy is 1 eV or more lies 1.30 eV higher.", "Some polarisation reaches 1 per μm at 0.57 eV, and at 0.77 eV all of them do, a spread of 0.20 eV. By axis, it is first reached at 0.57 eV across c and 0.77 eV along c.", "Up to 8 eV, the mean ε₂, smoothed by 0.1 eV, has peaks of 50 at 0.9 eV, 11 at 2.2 eV, 6.8 at 4.1 eV and 6.4 at 5.9 eV.", "Light of 589 nm lies above the direct gap, so the index there is the real part of a complex one, which we haven't tested and which can change fast with the wavelength. The mean index doesn't rise from 656 nm to 486, where it is 3.11 and 2.37, so it has no Abbe number.", "Sunlight (AM1.5G) offers 66.9 mA/cm² above the band gap of 0.41 eV, of which a film 500 nm thick on a mirror, with no reflection at its front, absorbs 63.2 by direct transitions. With only the radiative loss of a perfect absorber with that gap, a film's efficiency would be 9.6%."]}, "run_times": {"this_property": ["HSE06 single point with band energies, 3 runs (10 atoms, 108 k-points): from 40 s (bands at 12 k-points) to 51 s (bands at 14 k-points) on 16 vCPUs, summing to 2.2 min.", "HSE06 single point (10 atoms, 108 k-points): 20 s on 16 vCPUs (AMD EPYC).", "r²SCAN single point with independent-particle optics (10 atoms, 192 k-points, 103 bands, k·p interpolation between the k-points): 67 s on 4 vCPUs (Intel Xeon).", "r²SCAN single point with independent-particle optics (10 atoms, 192 k-points, 1 k-point for the optics, 18 empty bands): 30 s on 4 vCPUs (Intel Xeon).", "Together these used 48 vCPU-minutes."]}}